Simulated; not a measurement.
{"step": "Ir(MeCp)(chd)* → Ir(chd)* + (MeCp)*", "covered_by": "CO*, 14 in the cell, or 7.7 a nm²", "abbreviations": {"MeCp": "methylcyclopentadienyl, C6H7", "chd": "1,3-cyclohexadiene, C6H8"}, "face": "Ir(211)", "about": "Part of a network of reactions for the thermal atomic layer deposition of Ir on itself. The slab was cut from the crystal at rev-vdW-DF2's lattice (a = 3.859 Å), and is 8.5 Å thick, with its lowest 50% of atoms held. It has (111) terraces three atoms wide, between (100) steps. In rev-vdW-DF2's tests of this slab with Cl, CO and an adatom, a finer k-mesh than the energies' moved an energy of adsorption by up to 0.008 eV (0.4%), a wider cell (where the site was the same) by 0.009 eV (0.5%), and more held layers by 0.02 eV (1.2%), where the percentages are of those energies' mean size.", "method": "Plane-wave PAW DFT in our DFT code. rev-vdW-DF2 made the structures and vibrations, from starts that learned potentials proposed, and r²SCAN+rVV10, optB88-vdW and RPBE are single points on those structures. optB88-vdW is close kin to rev-vdW-DF2, so their agreement shows little. RPBE has no dispersion, so it binds large fragments too weakly, to the slab and to each other. A star marks what is adsorbed. Energies are electronic, with no zero-point energy unless they say so. PET-MAD ran with D3 dispersion. The slab is Ir120, with its lowest 60 atoms held, in a cell of 1.82 nm² by 27.5 Å, with a dipole correction. Its k-mesh is 2×2 shifted for structures and 2×2 shifted for energies, which are extrapolated from a Gaussian smearing of 0.2 eV. Each energy had a search for lower electronic states. rev-vdW-DF2's also tested for a magnet, and the other methods have spin only where it found one. In a bond or a structure the slab's atoms are marked (s) and the layer's (l), and z is from the slab's highest atom under the layer alone. Atoms count as bonded within 1.22 times the sum of their covalent radii plus 0.1 Å, and hollows of different stacking aren't told apart. Wavenumbers are with the slab held still, so by the reduced mass the stretch of a bond to one of its atoms is too low, by up to about half where that atom is much the lighter. The layer is held still too, so the stretch of a heavy atom's bond to one of its light atoms can be several times too low. The layer's copies are spectators, and whatever the equation names is added to them. Every structure has that same count, which stay whole on the slab but are arranged anew, and its energy is taken against the layer alone, as its own search arranged it, which needn't be the lowest way. What is added can squeeze the spectators into the rest of a small cell, which can cost more than on a wide face at this coverage. Only a metal atom that is added, bare or in a complex, may bond to spectators, and not if one of its ligands is their like. Any other bond to one counts as another species, and so as another step. Whether such a layer would form, or last at a process's temperature, isn't tested here. Each reactant and product is at its lowest found, in a cell of its own with the whole layer. But Ir(MeCp)(chd)* was sought by landing the free molecule, so a lower form may lie behind a barrier. A path may pass through such a form, and the values still count from the given one.", "the_layer_alone_in_rev-vdW-DF2": {"copies_by_their_bonds": {"C to 1 Ir": 14}}, "search": "The learned potential PET-MAD began 32 scans, tried tops in 80 further arrangements of the spectators, and refined the lowest. DFT tried 3 of its lowest paths, and a lower one may exist. Moves between sites, of the spectators too, are taken to be faster than the step.", "known_errors": ["Against 15 barriers of small molecules on Ru, Rh, Ir and NiAl, derived from measurements (three are those of functionals that match molecular beams, one of them RPBE), the mean absolute error was 0.41 eV (46% of the mean size) in rev-vdW-DF2, 0.50 (55%) in r²SCAN+rVV10, 0.35 (39%) in optB88-vdW and 0.16 (18%) in RPBE. On average rev-vdW-DF2 put the 7 from the gas 0.56 eV (77%) too low, the 5 splittings on the surface 0.29 eV (31%) too low and the 3 recombinations 0.28 eV (22%) too high. In rev-vdW-DF2, 29 differences between them of over 0.2 eV (0.87 on average) were 58% off, and 86% had the right sign. So rev-vdW-DF2 missed our pass mark (0.2 eV and 25%, with differences under 50% off and 85% right in sign). RPBE met it. Trends between faces are barely tested. No measured case had a halogen, a precursor or a large ligand, or was on Mo or a silicide.", "In all 26 whole reactions that were checked against tabulated enthalpies (of metal halides, carbonyls and RuO₄), all four methods put the way from the gaseous precursor to the film too far uphill, by a mean 1.6 to 1.9 eV a molecule (47% to 57% of the mean size). Their spread doesn't show this error, and how it's shared among the steps is unknown.", "That check is of clean faces. Among spectators only two values were checked, water's binding among O on Ru and CO's barrier to burning among O on Rh (with 0.44 of a layer, against the measured 0.5), and the mean absolute error was 0.18 eV (20% of the mean size) in rev-vdW-DF2, 0.33 (37%) in r²SCAN+rVV10, 0.18 (21%) in optB88-vdW and 0.27 (30%) in RPBE. These are too few for a pass.", "A lower arrangement may exist. A fragment that is no step's reactant has seldom had such a start.", "Of 161 random states and tops on covered faces, a search twice as long from another seed found one lower by over 0.1 eV for 29 (18%), by 1.12 eV at most, and only a higher one for 25. It found one for 1 of the 2 that had none.", "In 14 random cases with no spin in the narrower cells, VASP's r²SCAN+rVV10 gave the saddles' heights over their two ends within 0.008 eV of this program's on average (1.0% of their mean size), and 0.04 eV at worst."], "outcome": "The top is a saddle that was converged on DFT's forces, with a negative curvature along its mode. DFT relaxations from its two sides gave the structures before and after it. Those could stop at 0.05 eV/Å, so either may be a shelf and no true minimum.", "top_above_the_reactants_eV": {"covered": {"r²SCAN+rVV10": 0.4, "optB88-vdW": 0.28, "RPBE": 0.28}, "clean": {"r²SCAN+rVV10": 0.87, "optB88-vdW": 0.89, "RPBE": 0.74}}, "top_above_the_free_molecule_eV": {"covered": {"rev-vdW-DF2": -1.57, "r²SCAN+rVV10": -2.22, "optB88-vdW": -1.43, "RPBE": 3.67, "range": "5.89 eV, 265% of their mean size (0.79 eV without RPBE)", "signs": "differ, but only by RPBE's"}, "clean": {"r²SCAN+rVV10": -4.71, "optB88-vdW": -3.88, "RPBE": -1.21}}, "rise_of_the_top_from_the_clean_face_eV": {"optB88-vdW": 2.45, "RPBE": 4.88, "signs": "agree"}, "rates": {"about": "By transition-state theory, at kT/h over the highest in free energy of the top and the two sides, with no tunnelling, diffusion or count of equivalent paths. Where two fragments meet, a constant is per site, and is to be multiplied by both coverages. The adsorbate's atoms vibrate harmonically on a rigid slab, with imaginary modes and those under 50 cm⁻¹ raised to that, which understates the entropy of what is loosely bound. They leave out the layer's own vibrations and the entropy of its arrangements. The products apart have no energy here, so no rise to them is counted.", "°C": [200, 300, 400], "forward": {"rev-vdW-DF2_zero_point_change_to_the_top_eV": -0.05, "rev-vdW-DF2_prefactor_over_the_top_at_300_°C_per_s": "9.4e+12", "log10_rate_constant_per_s": {"rev-vdW-DF2": [10.8, 11.2, 11.5], "r²SCAN+rVV10": [9.2, 9.9, 10.4], "optB88-vdW": [10.5, 11.0, 11.3], "RPBE": [10.4, 10.9, 11.3], "range": [1.6, 1.3, 1.1], "range_without_RPBE": [1.6, 1.3, 1.1]}}, "from_the_gas": {"about": "Of an ideal gas that is trapped at every collision, and then either leaves or takes this step, on 15 sites a nm². It assumes a free way to where the path begins, which may be a ready hole in the layer, so the real chance may be orders of magnitude lower.", "collisions_per_site_and_s_at_10_Pa": [4300.0, 3900.0, 3600.0], "log10_chance_per_collision_if_the_way_in_is_free": {"rev-vdW-DF2": [0.0, 0.0, 0.0], "r²SCAN+rVV10": [0.0, 0.0, 0.0], "optB88-vdW": [0.0, 0.0, 0.0], "RPBE": [-47.4, -40.5, -35.5], "range": [47.4, 40.5, 35.5], "range_without_RPBE": [0.0, 0.0, 0.0]}}}, "in_rev-vdW-DF2": {"apart": {"Ir(MeCp)(chd)*": "Ir to 5 Ir; C to 1 Ir (×7)"}, "along_the_path": {"before": {"eV_against_the_top_on_the_structures_mesh": -0.16, "parting_Ir1–C7_Å": 2.24, "bonded": "Ir to 5 Ir; C to 1 Ir (×6)"}, "top": {"eV_against_the_top_on_the_structures_mesh": 0.0, "parting_Ir1–C7_Å": 2.6, "bonded": "Ir to 5 Ir; C to 1 Ir (×6)"}, "after": {"eV_against_the_top_on_the_structures_mesh": -0.57, "parting_Ir1–C7_Å": 3.5, "bonded": "Ir to 5 Ir; C to 1 Ir (×7)"}}, "at_the_top": {"bonds_to_the_slab_Å": {"Ir1–Ir(s)": [2.61, 2.65, 2.68, 2.71, 2.75], "C6–Ir(s)": [2.16], "C9–Ir(s)": [2.14], "C11–Ir(s)": [2.17], "C13–Ir(s)": [2.26], "C15–Ir(s)": [2.16], "C27–Ir(s)": [2.18]}, "own_bonds_Å": {"C2–C6": 1.5, "C6–C7": 1.49, "C7–C9": 1.47, "C9–C11": 1.51, "C6–C13": 1.46, "C11–C13": 1.46, "Ir1–C17": 2.27, "C15–C17": 1.47, "Ir1–C19": 2.2, "C17–C19": 1.42, "C19–C21": 1.5, "C21–C24": 1.52, "C15–C27": 1.5, "C24–C27": 1.54}, "bader_charge_e": 0.04, "bader_charges_e": {"Ir1": 0.15, "C2": 0.03, "C6": -0.07, "C7": -0.13, "C9": -0.09, "C11": -0.09, "C13": -0.12, "C15": -0.1, "C17": -0.09, "C19": -0.11, "C21": 0.05, "C24": 0.04, "C27": -0.1}, "work_function_eV": {"the_layer_alone": 6.36, "with_it": 5.49}, "wavenumbers_cm-1": "173i 103 108 130 139 151 159 174 181 198 208 222 233 269 312 325 366 379 413 419 439 524 538 585 592 620 669 740 744 799 836 852 866 871 875 882 918 921 928 938 969 980 986 995 1004 1033 1043 1064 1095 1135 1148 1169 1196 1214 1221 1246 1266 1295 1302 1313 1328 1346 1359 1373 1409 1426 1429 1429 1443 2904 2912 2953 2963 2998 3011 3015 3042 3054 3059 3061 3071 3098 3112 3140", "to_the_nearest_spectators_Å": ["H18–C(l) 2.28", "H28–O(l) 2.31", "H25–C(l) 2.34"], "structure_Å": "Ir1 0.00 0.00 0.74; C2 3.88 0.81 2.89; H3 3.24 1.68 2.67; H4 3.62 0.46 3.91; H5 4.92 1.13 2.90; C6 3.64 -0.32 1.92; C7 2.26 -0.84 1.69; H8 1.58 -0.61 2.52; C9 2.38 -2.25 1.31; H10 1.53 -2.88 1.59; C11 3.77 -2.70 1.71; H12 3.86 -3.51 2.44; C13 4.54 -1.47 1.93; H14 5.48 -1.46 2.47; C15 -2.60 0.26 2.06; H16 -3.51 0.70 2.48; C17 -1.34 0.98 2.29; H18 -1.31 2.07 2.24; C19 -0.24 0.33 2.90; H20 0.56 0.99 3.24; C21 -0.54 -0.86 3.77; H22 0.38 -1.36 4.11; H23 -1.03 -0.46 4.68; C24 -1.45 -1.86 3.07; H25 -0.80 -2.55 2.51; H26 -1.99 -2.47 3.80; C27 -2.47 -1.23 2.10; H28 -3.45 -1.68 2.26; Ir(s) -0.38 1.32 -1.56; Ir(s) 0.15 -1.37 -1.52; Ir(s) 2.07 0.42 -0.79; Ir(s) -2.51 0.84 -0.02; Ir(s) -1.96 -1.74 0.04; Ir(s) 4.52 -0.38 -0.05; Ir(s) 2.60 -2.24 -0.81; Ir(s) 5.00 -3.17 -0.01; C(l) -3.15 3.34 1.81; O(l) -4.51 -3.74 2.29; C(l) -1.53 -4.66 1.82"}}, "notes": ["The two faces' tops are bound in unlike ways, so their difference includes a change of path.", "In RPBE the reactant lies above the free molecule at this structure, so barriers and rates from that state mean little there."], "doubts": ["The barrier to getting through the layer from the gas has no estimate here, and may be what limits this step.", "Some of these results are doubtful; see the notes after them."], "notes_on_the_results": {"doubts": ["Ir(MeCp)(chd)* has a ring that lies on the surface, and holds its Ir by only one carbon, so it's well on the way to splitting.", "Ir(MeCp)(chd)* on the clean face has a ring that lies on the slab, and holds its Ir by only one carbon, so it's well on the way to splitting.", "In rev-vdW-DF2 1 of 4 starts of Ir(MeCp)(chd)* on the clean face didn't stay as they were. The lowest of those became Ir(chd)* + (MeCp)*, 0.50 eV above the given state, which may be short-lived."]}, "run_times": ["a search for a fragment's layers with the learned potential PET-MAD (196 atoms): 5,091 s on 16 vCPUs (AMD EPYC).", "anneals by molecular dynamics, and relaxations with a learned potential, and not DFT (148 atoms): 40 s on one shared H100.", "relaxations with a learned potential, and not DFT (148 atoms): 1 s on one shared H100.", "rev-vdW-DF2 relaxation of a slab in our DFT code, 4 runs (148 atoms): 504 to 1,521 s each on 16 vCPUs (AMD EPYC, Intel Xeon).", "rev-vdW-DF2 single point on a slab in our DFT code, with a search for lower electronic states, 4 runs (148 to 176 atoms): 121 to 1,483 s each on 16 vCPUs (AMD EPYC, Intel Xeon).", "a search for a fragment's poses with the learned potential PET-MAD (148 atoms): 3,500 s on 16 vCPUs (Intel Xeon).", "a search for a step's saddles with the learned potential PET-MAD, 2 runs (148 to 176 atoms): 1,996 to 2,729 s each on 16 vCPUs (Intel Xeon).", "a search for a fragment's poses among spectators with the learned potential PET-MAD (176 atoms): 3,000 s on 16 vCPUs (Intel Xeon).", "rev-vdW-DF2 search for a saddle and its ends in our DFT code, with the learned potential PET-MAD choosing the steps (176 atoms): 4,892 s on 16 vCPUs (Intel Xeon).", "r²SCAN+rVV10 single point on a slab in our DFT code, with a search for lower electronic states, 2 runs (148 to 176 atoms): 333 to 468 s each on 16 vCPUs (AMD EPYC, Intel Xeon).", "optB88-vdW single point on a slab in our DFT code, with a search for lower electronic states, 2 runs (148 to 176 atoms): 105 to 145 s each on 16 vCPUs (AMD EPYC).", "RPBE single point on a slab in our DFT code, with a search for lower electronic states, 2 runs (148 to 176 atoms): 102 to 124 s each on 16 vCPUs (AMD EPYC, Intel Xeon).", "rev-vdW-DF2 force constants of an adsorbate by finite differences in our DFT code, 5 runs (176 atoms): 1,401 to 5,799 s each on 16 vCPUs (AMD EPYC, Intel Xeon)."]}